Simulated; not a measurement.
{"material": "amorphous SiO₂/largely crystalline HfO₂ with an oxide layer of 50% Li and 50% Ta", "family": "dipole layers between amorphous silica and largely crystalline hafnia", "design": {"dopant": "Li", "codopant": "Ta", "share": 50}, "added_cations_1e14_per_cm2": {"Li": 3.63, "Ta": 3.63}, "method": "Learned potentials made this structure. NEP89 quenched the two films, and PET-MAD relaxed them, and then, with every mass set to 25 u, melted the middle of the stack at 5000 K, held it at 3200 K for 4.5 ps, cooled it to 1400 K in 9 ps and then to 100 K, and relaxed it. r²SCAN at 500 eV (PAW, Γ point, dipole correction) then relaxed it for up to 12 steps, towards 0.12 eV/Å. Atoms tagged 0 stayed where the potentials put them, and those tagged 2 moved as one body. The undoped stacks' and crystalline oxides' values were calculated beforehand in the DFT code, with the same PAW files. A threshold shift is the vacuum step of a blank, which is the same stack with a layer of HfO₂, less this stack's.", "check_against_measurements": "This method missed its check: for six elements, differences between mean shifts were 0.32 V off, where 0.25 was allowed and predicting no change gives 0.44. That supports a large change's direction, and not its size. The other quantities are unchecked. No measured shift was compared for Li.", "limits": "There is no silicon channel, gate metal or fixed charge, and the layer was put at the interface by hand. The potentials have no explicit long-range electrostatics. PET-MAD's energies favour large dipoles more than r²SCAN's do, so it probably exaggerates differences between layers. The slab's free faces can set its gap. The melt's height is fixed by an assumed volume for each oxide, which the added thickness mostly repeats.", "note": "This is one small glass. Its step scatters from glass to glass by 0.6 to 1.2 V, depending on the layer, so only the mean of many is a prediction. A state's shares are as the DFT code divides it among the atoms, and another division would give other shares.", "zero_of_the_shifts": "The blank only adds HfO₂ to HfO₂, which should shift nothing, yet its vacuum step lies 0.26 ± 0.05 V from that of the stack with no layer, for an unknown cause. So the zero of these shifts is unsure by about that much, and those from the blank were mostly more negative than the measured ones.", "threshold_shift_of_all_cells_V": {"mean": -0.584, "standard_error": 0.069, "cells": 128, "mean_from_the_stack_with_no_layer": -0.319}, "r2SCAN": {"vacuum_step_hafnia_less_silica_eV": -1.07, "slab_gap_eV": 4.047, "highest_filled_state_shares": {"O": 0.96, "Si": 0.0, "Hf": 0.02, "Li": 0.01, "Ta": 0.01}, "lowest_empty_state_shares": {"O": 0.43, "Si": 0.0, "Hf": 0.46, "Li": 0.03, "Ta": 0.08}, "threshold_shift_V": -0.344, "largest_force_left_eV_per_angstrom": 0.108, "dopants": {"Li": {"effective_coordination_number": 2.84, "oxygen_bond_angstrom": 1.945, "share_of_its_oxygens_on_Si": 0.18, "share_of_its_oxygens_on_Hf": 0.73}, "Ta": {"effective_coordination_number": 4.57, "oxygen_bond_angstrom": 1.919, "share_of_its_oxygens_on_Si": 0.39, "share_of_its_oxygens_on_Hf": 0.5}}, "Si_O_Si_bridges": 44, "oxygens_on_one_Si": 8, "O_O_bonds": 0}, "structure_from_the_learned_potentials": {"cell_angstrom": [10.5, 10.5, 29.0], "elements": "O O O O O Si Si O Si Si Si O Si Si O O O Si O Si Si O O Si Si Si O O O O O Si O O O O O O O O Si O O O Si O O O O O O O O Si O O O Si Si O Si Si Si O Si O Si O O O O O Hf O O O Hf O Hf O O O O O O O Hf O O O Hf Hf O O O O Hf O O O O O O Hf Hf O Hf O Hf O O Hf O O Hf Hf O O Hf O Hf O Hf O Hf O Hf O O Hf O Hf O O Hf O O O O O O O Hf Hf Li O Li Ta O O O Ta Ta O Ta O O O Li O O O O Li", "tags": "10101100000011110010110100110001001100111010000101011100101101001011011021122222121211221221222121211111111222211122211221121112221212122121121111111111111111111111", "positions_angstrom": [[10.063, 7.648, 10.966], [6.463, 9.793, 5.452], [0.611, 5.584, 12.192], [7.145, 3.904, 5.833], [5.884, 5.138, 12.75], [9.339, 0.865, 9.221], [5.062, 9.721, 6.29], [4.737, 3.018, 6.376], [2.286, 0.317, 6.37], [1.471, 7.931, 7.639], [6.609, 5.971, 8.725], [3.157, 4.156, 8.106], [2.186, 5.845, 11.859], [9.74, 6.132, 11.487], [1.287, 8.207, 9.203], [3.746, 3.367, 14.834], [5.326, 6.929, 8.351], [5.747, 4.28, 6.568], [1.615, 9.496, 11.407], [3.699, 2.698, 7.566], [0.48, 8.877, 10.419], [4.733, 4.085, 10.533], [3.79, 0.089, 5.734], [4.843, 2.143, 14.998], [8.681, 3.822, 6.401], [6.807, 9.943, 8.719], [10.001, 10.138, 10.06], [4.376, 9.297, 11.779], [4.597, 8.189, 6.18], [6.177, 4.528, 8.118], [0.676, 4.201, 8.745], [4.092, 2.617, 10.254], [8.748, 3.639, 8.021], [8.982, 10.395, 5.513], [3.016, 4.841, 12.805], [6.765, 5.661, 10.317], [1.889, 9.407, 7.081], [8.011, 6.479, 8.004], [9.708, 2.283, 9.981], [7.708, 0.733, 9.19], [2.147, 4.268, 9.365], [4.516, 2.015, 8.785], [6.837, 3.017, 11.474], [9.978, 0.842, 7.729], [9.97, 1.032, 6.113], [5.452, 10.163, 7.829], [8.366, 7.775, 5.69], [2.479, 2.926, 10.273], [2.732, 6.909, 7.386], [2.677, 7.322, 12.196], [0.962, 0.732, 5.506], [5.81, 2.104, 13.714], [4.557, 1.65, 11.442], [2.873, 8.92, 12.299], [9.45, 2.54, 5.754], [2.49, 1.681, 7.243], [6.788, 8.218, 12.432], [7.912, 9.303, 6.031], [6.0, 9.333, 11.596], [6.387, 9.112, 10.026], [9.066, 6.73, 6.745], [6.112, 4.495, 11.275], [4.341, 6.862, 7.041], [4.889, 5.607, 6.136], [6.027, 1.764, 12.168], [9.337, 5.275, 6.063], [9.712, 3.793, 9.316], [6.651, 0.287, 12.013], [0.046, 7.358, 7.075], [2.351, 5.585, 10.26], [9.366, 4.971, 10.374], [7.828, 9.237, 7.665], [9.636, 9.368, 22.008], [1.522, 5.808, 19.666], [1.766, 2.349, 19.442], [0.249, 0.618, 21.729], [6.968, 7.618, 23.099], [5.816, 2.368, 23.538], [4.377, 2.366, 22.019], [3.008, 9.36, 23.481], [9.471, 9.33, 19.843], [0.564, 5.868, 23.544], [1.666, 1.892, 16.37], [5.817, 5.871, 23.538], [5.826, 2.331, 16.248], [9.588, 2.128, 19.748], [6.969, 4.119, 23.104], [3.007, 5.863, 23.492], [1.276, 1.458, 13.591], [0.25, 4.116, 21.732], [9.634, 2.368, 22.011], [2.886, 7.338, 19.412], [2.971, 0.616, 21.533], [5.497, 4.116, 21.722], [3.008, 2.358, 23.497], [3.936, 7.796, 17.748], [9.635, 5.868, 22.007], [4.412, 0.4, 17.937], [0.565, 2.365, 23.548], [4.942, 7.145, 13.918], [6.935, 1.675, 18.544], [3.634, 3.879, 17.695], [9.27, 6.109, 19.795], [5.538, 3.021, 18.131], [10.453, 6.021, 18.233], [6.848, 9.504, 19.52], [0.131, 9.304, 17.639], [5.498, 7.614, 21.713], [4.38, 5.864, 22.018], [2.974, 7.604, 21.533], [8.256, 2.372, 23.476], [8.107, 7.808, 19.405], [9.069, 2.67, 13.791], [3.946, 9.26, 19.877], [1.717, 7.613, 23.118], [1.715, 4.113, 23.124], [8.224, 4.118, 21.519], [0.974, 4.159, 17.818], [7.219, 5.916, 16.657], [8.224, 0.622, 21.519], [6.965, 0.619, 23.102], [6.658, 7.459, 18.005], [3.086, 0.76, 19.391], [8.256, 9.369, 23.469], [2.663, 4.148, 19.461], [9.184, 5.342, 16.85], [8.253, 0.605, 19.454], [2.972, 4.106, 21.54], [0.566, 9.366, 23.545], [4.381, 9.364, 22.01], [1.375, 0.066, 18.574], [1.717, 0.614, 23.12], [4.294, 2.48, 19.843], [0.252, 7.619, 21.724], [0.22, 2.033, 18.048], [5.817, 9.368, 23.532], [8.256, 5.872, 23.471], [1.342, 7.606, 17.934], [8.226, 7.616, 21.516], [9.338, 0.401, 17.691], [7.903, 5.075, 14.735], [5.495, 0.618, 21.717], [2.216, 3.898, 16.174], [5.269, 9.132, 18.282], [7.742, 1.718, 16.729], [2.828, 5.816, 15.534], [1.749, 3.387, 13.289], [6.995, 6.713, 13.604], [6.617, 4.585, 18.046], [3.91, 0.826, 15.095], [0.888, 9.746, 15.865], [9.353, 3.864, 15.102], [2.03, 0.455, 14.894], [7.309, 7.501, 15.218], [4.257, 5.505, 14.33], [5.573, 5.24, 15.603], [0.708, 4.208, 14.845], [2.604, 9.444, 13.795], [10.067, 1.61, 12.729], [4.063, 5.804, 19.867], [9.346, 2.722, 16.618], [8.564, 6.256, 12.551], [9.294, 7.779, 17.748], [2.696, 7.512, 16.369]]}, "structure_after_r2SCAN": {"cell_angstrom": [10.5, 10.5, 29.0], "elements": "O O O O O Si Si O Si Si Si O Si Si O O O Si O Si Si O O Si Si Si O O O O O Si O O O O O O O O Si O O O Si O O O O O O O O Si O O O Si Si O Si Si Si O Si O Si O O O O O Hf O O O Hf O Hf O O O O O O O Hf O O O Hf Hf O O O O Hf O O O O O O Hf Hf O Hf O Hf O O Hf O O Hf Hf O O Hf O Hf O Hf O Hf O Hf O O Hf O Hf O O Hf O O O O O O O Hf Hf Li O Li Ta O O O Ta Ta O Ta O O O Li O O O O Li", "tags": "10101100000011110010110100110001001100111010000101011100101101001011011021122222121211221221222121211111111222211122211221121112221212122121121111111111111111111111", "positions_angstrom": [[10.076, 7.647, 10.966], [6.463, 9.793, 5.452], [0.622, 5.582, 12.199], [7.145, 3.904, 5.833], [5.927, 5.089, 12.752], [9.341, 0.863, 9.221], [5.062, 9.721, 6.29], [4.737, 3.018, 6.376], [2.286, 0.317, 6.37], [1.471, 7.931, 7.639], [6.609, 5.971, 8.725], [3.157, 4.156, 8.106], [2.2, 5.821, 11.871], [9.757, 6.132, 11.489], [1.295, 8.206, 9.2], [3.849, 3.317, 14.835], [5.326, 6.929, 8.351], [5.747, 4.28, 6.568], [1.631, 9.483, 11.404], [3.699, 2.698, 7.566], [0.49, 8.874, 10.416], [4.743, 4.073, 10.547], [3.79, 0.089, 5.734], [4.944, 2.089, 14.988], [8.681, 3.822, 6.401], [6.807, 9.943, 8.719], [10.01, 10.132, 10.052], [4.395, 9.267, 11.721], [4.597, 8.189, 6.18], [6.177, 4.528, 8.118], [0.676, 4.201, 8.745], [4.101, 2.608, 10.259], [8.748, 3.639, 8.021], [8.982, 10.395, 5.513], [3.023, 4.822, 12.83], [6.77, 5.648, 10.312], [1.889, 9.407, 7.081], [8.011, 6.479, 8.004], [9.714, 2.283, 9.969], [7.708, 0.735, 9.185], [2.147, 4.251, 9.366], [4.516, 2.015, 8.785], [6.865, 2.99, 11.434], [9.978, 0.842, 7.729], [9.97, 1.032, 6.113], [5.452, 10.163, 7.829], [8.366, 7.775, 5.69], [2.486, 2.909, 10.268], [2.732, 6.909, 7.386], [2.699, 7.302, 12.173], [0.962, 0.732, 5.506], [5.886, 2.071, 13.688], [4.577, 1.638, 11.44], [2.905, 8.896, 12.27], [9.45, 2.54, 5.754], [2.49, 1.681, 7.243], [6.781, 8.18, 12.452], [7.912, 9.303, 6.031], [6.024, 9.293, 11.586], [6.419, 9.081, 10.014], [9.066, 6.73, 6.745], [6.137, 4.47, 11.266], [4.341, 6.862, 7.041], [4.889, 5.607, 6.136], [6.064, 1.736, 12.137], [9.337, 5.275, 6.063], [9.713, 3.793, 9.315], [6.671, 0.253, 11.983], [0.046, 7.358, 7.075], [2.362, 5.556, 10.272], [9.374, 4.976, 10.372], [7.828, 9.237, 7.665], [9.781, 9.266, 22.02], [1.661, 5.712, 19.675], [1.906, 2.248, 19.444], [0.394, 0.516, 21.741], [7.112, 7.516, 23.111], [5.961, 2.266, 23.551], [4.522, 2.264, 22.031], [3.153, 9.258, 23.493], [9.611, 9.23, 19.85], [0.709, 5.767, 23.556], [1.801, 1.807, 16.408], [5.962, 5.77, 23.551], [5.932, 2.255, 16.238], [9.721, 2.027, 19.77], [7.113, 4.017, 23.116], [3.152, 5.761, 23.504], [1.362, 1.399, 13.649], [0.394, 4.015, 21.744], [9.778, 2.267, 22.023], [3.035, 7.236, 19.424], [3.116, 0.515, 21.546], [5.641, 4.014, 21.735], [3.152, 2.257, 23.51], [4.064, 7.714, 17.756], [9.78, 5.767, 22.019], [4.54, 0.309, 17.951], [0.709, 2.264, 23.56], [4.951, 7.101, 13.909], [7.071, 1.568, 18.534], [3.759, 3.778, 17.7], [9.41, 6.007, 19.81], [5.662, 2.91, 18.132], [10.582, 5.93, 18.252], [6.992, 9.408, 19.52], [0.264, 9.21, 17.675], [5.643, 7.513, 21.725], [4.524, 5.762, 22.03], [3.119, 7.502, 21.545], [8.4, 2.27, 23.488], [8.24, 7.707, 19.42], [9.152, 2.587, 13.829], [4.106, 9.159, 19.891], [1.861, 7.512, 23.13], [1.859, 4.011, 23.136], [8.369, 4.016, 21.532], [1.097, 4.061, 17.847], [7.337, 5.836, 16.661], [8.369, 0.52, 21.531], [7.11, 0.517, 23.114], [6.789, 7.349, 18.031], [3.217, 0.66, 19.407], [8.4, 9.267, 23.481], [2.799, 4.049, 19.475], [9.305, 5.26, 16.856], [8.382, 0.504, 19.463], [3.116, 4.004, 21.552], [0.71, 9.264, 23.558], [4.526, 9.263, 22.022], [1.512, -0.041, 18.607], [1.861, 0.512, 23.132], [4.433, 2.382, 19.85], [0.397, 7.517, 21.736], [0.338, 1.948, 18.07], [5.961, 9.266, 23.544], [8.401, 5.77, 23.483], [1.469, 7.519, 17.973], [8.371, 7.514, 21.529], [9.47, 0.312, 17.706], [8.018, 5.027, 14.73], [5.639, 0.516, 21.729], [2.319, 3.811, 16.203], [5.403, 9.045, 18.289], [7.874, 1.578, 16.725], [2.912, 5.739, 15.587], [1.81, 3.325, 13.313], [7.018, 6.666, 13.628], [6.732, 4.476, 18.004], [4.021, 0.766, 15.092], [1.036, 9.648, 15.906], [9.452, 3.791, 15.127], [2.142, 0.384, 14.922], [7.366, 7.462, 15.227], [4.303, 5.455, 14.336], [5.696, 5.232, 15.548], [0.807, 4.119, 14.872], [2.682, 9.4, 13.776], [10.147, 1.469, 12.84], [4.204, 5.704, 19.87], [9.452, 2.637, 16.638], [8.581, 6.261, 12.549], [9.419, 7.683, 17.765], [2.783, 7.455, 16.403]]}, "run_times": ["melt and quench of 2 cells with the learned potential PET-MAD, 64 runs (164 atoms): 1,994 to 6,087 s each on 4 vCPUs (AMD EPYC, Intel Xeon).", "r²SCAN relaxation, 128 runs (164 atoms): 133 to 857 s each on 16 vCPUs (AMD EPYC, Intel Xeon).", "HSE06 single point, 4 runs (164 atoms): 592 to 781 s each on 16 vCPUs (AMD EPYC, Intel Xeon)."]}